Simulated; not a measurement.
{"series": "Responses to fields and strains: Zn0.67Mg0.33O with 2n Y on cation sites and n cation vacancies, in a cell of 48 formula units, stress-free", "what_changes": "the number n", "about": "These values are gathered from the members' own records, and the series may have further members that aren't given here. A pair of members is compared in the methods that have both. The methods disagree on it if two put it in opposite orders, each by more than any stated margin, and it's otherwise too close to tell if one is within that margin. Signs are counted likewise. A percentage is null where the mean size is within the margin. Agreement between methods doesn't show that they're right.", "quantities": [{"quantity": "the wurtzite phase's static permittivity along c", "methods_and_checks": ["DFT, for one domain at 0 K, from structures that the learned potential PET-MAD proposed. Each functional has its own relaxations. Against measurements, the static permittivity of stress-free cells in r²SCAN+rVV10 had errors of +12 to +18% (2 values) in ZnO and its alloys."], "members": [{"member": "n = 0 (Zn32Mg16O48)", "r²SCAN+rVV10": 8.22, "r²SCAN": 8.32, "PBEsol": 9.02, "LDA": 8.49, "HSE06": 8.06}, {"member": "n = 1 (Zn29Mg16Y2O48)", "r²SCAN+rVV10": 9.41, "r²SCAN": 9.53, "PBEsol": 10.23, "LDA": 9.63, "HSE06": 9.33}, {"member": "n = 2 (Zn26Mg16Y4O48)", "r²SCAN+rVV10": 10.38, "r²SCAN": 10.56, "PBEsol": 11.27, "LDA": 10.62, "HSE06": 10.57}, {"member": "n = 3 (Zn23Mg16Y6O48)", "r²SCAN+rVV10": 11.5, "r²SCAN": 11.61, "PBEsol": 12.26, "LDA": 11.53, "HSE06": 11.64}], "agreement": {"margin": 0.05, "all methods": {"on_each_member's_sign": {"agree": 4, "disagree": 0}, "on_each_pair's_order": {"agree": 6, "disagree": 0}}, "r²SCAN against r²SCAN+rVV10": {"on_each_member's_sign": {"agree": 4, "disagree": 0}, "on_each_pair's_order": {"agree": 6, "disagree": 0}, "mean_difference": 0.127, "mean_absolute_difference_as_percent_of_the_mean_size": 1.3, "mean_absolute_difference_in_changes_between_members_as_percent_of_their_mean_size": 2.3}, "PBEsol against r²SCAN+rVV10": {"on_each_member's_sign": {"agree": 4, "disagree": 0}, "on_each_pair's_order": {"agree": 6, "disagree": 0}, "mean_difference": 0.817, "mean_absolute_difference_as_percent_of_the_mean_size": 8.3, "mean_absolute_difference_in_changes_between_members_as_percent_of_their_mean_size": 3.8}, "LDA against r²SCAN+rVV10": {"on_each_member's_sign": {"agree": 4, "disagree": 0}, "on_each_pair's_order": {"agree": 6, "disagree": 0}, "mean_difference": 0.19, "mean_absolute_difference_as_percent_of_the_mean_size": 1.9, "mean_absolute_difference_in_changes_between_members_as_percent_of_their_mean_size": 6.8}, "HSE06 against r²SCAN+rVV10": {"on_each_member's_sign": {"agree": 4, "disagree": 0}, "on_each_pair's_order": {"agree": 6, "disagree": 0}, "mean_difference": 0.0225, "mean_absolute_difference_as_percent_of_the_mean_size": 1.4, "mean_absolute_difference_in_changes_between_members_as_percent_of_their_mean_size": 11.7}}}, {"quantity": "the wurtzite phase's e33, in C/m²", "methods_and_checks": ["DFT, for one domain at 0 K, from structures that the learned potential PET-MAD proposed. Each functional has its own relaxations. Against measurements, the constants e of stress-free cells in r²SCAN+rVV10 had errors of +9 to +43% (3 values) in ZnO and its alloys."], "members": [{"member": "n = 0 (Zn32Mg16O48)", "r²SCAN+rVV10": 1.45, "r²SCAN": 1.39, "PBEsol": 1.38, "LDA": 1.45, "HSE06": 1.31}, {"member": "n = 1 (Zn29Mg16Y2O48)", "r²SCAN+rVV10": 1.69, "r²SCAN": 1.61, "PBEsol": 1.61, "LDA": 1.68, "HSE06": 1.54}, {"member": "n = 2 (Zn26Mg16Y4O48)", "r²SCAN+rVV10": 1.62, "r²SCAN": 1.52, "PBEsol": 1.52, "LDA": 1.66, "HSE06": 1.4}, {"member": "n = 3 (Zn23Mg16Y6O48)", "r²SCAN+rVV10": 1.58, "r²SCAN": 1.58, "PBEsol": 1.58, "LDA": 1.58, "HSE06": 1.66}], "agreement": {"margin": 0.015, "all methods": {"on_each_member's_sign": {"agree": 4, "disagree": 0}, "on_each_pair's_order": {"agree": 4, "disagree": 2}}, "r²SCAN against r²SCAN+rVV10": {"on_each_member's_sign": {"agree": 4, "disagree": 0}, "on_each_pair's_order": {"agree": 5, "disagree": 1}, "mean_difference": -0.06, "mean_absolute_difference_as_percent_of_the_mean_size": 3.8, "mean_absolute_difference_in_changes_between_members_as_percent_of_their_mean_size": 42.1}, "PBEsol against r²SCAN+rVV10": {"on_each_member's_sign": {"agree": 4, "disagree": 0}, "on_each_pair's_order": {"agree": 5, "disagree": 1}, "mean_difference": -0.0625, "mean_absolute_difference_as_percent_of_the_mean_size": 3.9, "mean_absolute_difference_in_changes_between_members_as_percent_of_their_mean_size": 40.8}, "LDA against r²SCAN+rVV10": {"on_each_member's_sign": {"agree": 4, "disagree": 0}, "on_each_pair's_order": {"agree": 6, "disagree": 0}, "mean_difference": 0.0075, "mean_absolute_difference_as_percent_of_the_mean_size": 0.8, "mean_absolute_difference_in_changes_between_members_as_percent_of_their_mean_size": 19.7}, "HSE06 against r²SCAN+rVV10": {"on_each_member's_sign": {"agree": 4, "disagree": 0}, "on_each_pair's_order": {"agree": 4, "disagree": 2}, "mean_difference": -0.108, "mean_absolute_difference_as_percent_of_the_mean_size": 9.3, "mean_absolute_difference_in_changes_between_members_as_percent_of_their_mean_size": 119.7}}}, {"quantity": "the wurtzite phase's d33 with its plane clamped, in pm/V", "methods_and_checks": ["DFT, for one domain at 0 K, from structures that the learned potential PET-MAD proposed. Each functional has its own relaxations. Against measurements, the constants d of stress-free cells in r²SCAN+rVV10 had errors of +71 to +122% (2 values) in ZnO and its alloys."], "members": [{"member": "n = 0 (Zn32Mg16O48)", "r²SCAN+rVV10": 7.35, "r²SCAN": 7.04, "PBEsol": 7.26, "LDA": 7.02, "HSE06": 6.65}, {"member": "n = 1 (Zn29Mg16Y2O48)", "r²SCAN+rVV10": 10.36, "r²SCAN": 9.79, "PBEsol": 10.19, "LDA": 9.83, "HSE06": 9.28}, {"member": "n = 2 (Zn26Mg16Y4O48)", "r²SCAN+rVV10": 9.89, "r²SCAN": 9.24, "PBEsol": 9.68, "LDA": 9.87, "HSE06": 8.5}, {"member": "n = 3 (Zn23Mg16Y6O48)", "note": "Its own record lists a doubt. The wurtzite phase's softest strain has a modulus of 16 GPa in r²SCAN+rVV10, 25 GPa in r²SCAN, 25 GPa in PBEsol, 21 GPa in LDA and 30 GPa in HSE06, so the constants d that involve it are uncertain.", "r²SCAN+rVV10": 11.05, "r²SCAN": 11.07, "PBEsol": 11.55, "LDA": 10.59, "HSE06": 12.07}], "agreement": {"margin": 0.05, "all methods": {"on_each_member's_sign": {"agree": 4, "disagree": 0}, "on_each_pair's_order": {"agree": 5, "disagree": 0, "too_close_to_tell": 1}}, "r²SCAN against r²SCAN+rVV10": {"on_each_member's_sign": {"agree": 4, "disagree": 0}, "on_each_pair's_order": {"agree": 6, "disagree": 0}, "mean_difference": -0.378, "mean_absolute_difference_as_percent_of_the_mean_size": 4.0, "mean_absolute_difference_in_changes_between_members_as_percent_of_their_mean_size": 19.6}, "PBEsol against r²SCAN+rVV10": {"on_each_member's_sign": {"agree": 4, "disagree": 0}, "on_each_pair's_order": {"agree": 6, "disagree": 0}, "mean_difference": 0.0075, "mean_absolute_difference_as_percent_of_the_mean_size": 2.5, "mean_absolute_difference_in_changes_between_members_as_percent_of_their_mean_size": 19.1}, "LDA against r²SCAN+rVV10": {"on_each_member's_sign": {"agree": 4, "disagree": 0}, "on_each_pair's_order": {"agree": 5, "disagree": 0, "too_close_to_tell": 1}, "mean_difference": -0.335, "mean_absolute_difference_as_percent_of_the_mean_size": 3.5, "mean_absolute_difference_in_changes_between_members_as_percent_of_their_mean_size": 14.3}, "HSE06 against r²SCAN+rVV10": {"on_each_member's_sign": {"agree": 4, "disagree": 0}, "on_each_pair's_order": {"agree": 6, "disagree": 0}, "mean_difference": -0.538, "mean_absolute_difference_as_percent_of_the_mean_size": 10.8, "mean_absolute_difference_in_changes_between_members_as_percent_of_their_mean_size": 65.8}}}, {"quantity": "the wurtzite phase's thickness coupling kt², in %", "methods_and_checks": ["DFT, for one domain at 0 K, from structures that the learned potential PET-MAD proposed. Each functional has its own relaxations. This quantity wasn't checked against measurements in ZnO."], "members": [{"member": "n = 0 (Zn32Mg16O48)", "r²SCAN+rVV10": 12.8, "r²SCAN": 11.7, "PBEsol": 11.2, "LDA": 11.9, "HSE06": 10.9}, {"member": "n = 1 (Zn29Mg16Y2O48)", "r²SCAN+rVV10": 17.3, "r²SCAN": 15.8, "PBEsol": 15.3, "LDA": 16.3, "HSE06": 14.8}, {"member": "n = 2 (Zn26Mg16Y4O48)", "r²SCAN+rVV10": 14.8, "r²SCAN": 13.0, "PBEsol": 12.9, "LDA": 14.8, "HSE06": 11.3}, {"member": "n = 3 (Zn23Mg16Y6O48)", "r²SCAN+rVV10": 14.6, "r²SCAN": 14.5, "PBEsol": 14.4, "LDA": 14.1, "HSE06": 16.3}], "agreement": {"margin": 0.15, "all methods": {"on_each_member's_sign": {"agree": 4, "disagree": 0}, "on_each_pair's_order": {"agree": 4, "disagree": 2}}, "r²SCAN against r²SCAN+rVV10": {"on_each_member's_sign": {"agree": 4, "disagree": 0}, "on_each_pair's_order": {"agree": 5, "disagree": 1}, "mean_difference": -1.13, "mean_absolute_difference_as_percent_of_the_mean_size": 7.6, "mean_absolute_difference_in_changes_between_members_as_percent_of_their_mean_size": 40.1}, "PBEsol against r²SCAN+rVV10": {"on_each_member's_sign": {"agree": 4, "disagree": 0}, "on_each_pair's_order": {"agree": 5, "disagree": 1}, "mean_difference": -1.43, "mean_absolute_difference_as_percent_of_the_mean_size": 9.6, "mean_absolute_difference_in_changes_between_members_as_percent_of_their_mean_size": 41.6}, "LDA against r²SCAN+rVV10": {"on_each_member's_sign": {"agree": 4, "disagree": 0}, "on_each_pair's_order": {"agree": 6, "disagree": 0}, "mean_difference": -0.6, "mean_absolute_difference_as_percent_of_the_mean_size": 4.0, "mean_absolute_difference_in_changes_between_members_as_percent_of_their_mean_size": 24.8}, "HSE06 against r²SCAN+rVV10": {"on_each_member's_sign": {"agree": 4, "disagree": 0}, "on_each_pair's_order": {"agree": 4, "disagree": 2}, "mean_difference": -1.55, "mean_absolute_difference_as_percent_of_the_mean_size": 16.1, "mean_absolute_difference_in_changes_between_members_as_percent_of_their_mean_size": 118.2}}}, {"quantity": "the wurtzite phase's C33, in GPa", "methods_and_checks": ["DFT, for one domain at 0 K, from structures that the learned potential PET-MAD proposed. Each functional has its own relaxations. Against measurements, the stiffness of stress-free cells in r²SCAN+rVV10 had errors of −19 to +14% (5 values) in ZnO and its alloys."], "members": [{"member": "n = 0 (Zn32Mg16O48)", "r²SCAN+rVV10": 197.0, "r²SCAN": 197.0, "PBEsol": 190.0, "LDA": 206.0, "HSE06": 198.0}, {"member": "n = 1 (Zn29Mg16Y2O48)", "r²SCAN+rVV10": 163.0, "r²SCAN": 165.0, "PBEsol": 158.0, "LDA": 171.0, "HSE06": 166.0}, {"member": "n = 2 (Zn26Mg16Y4O48)", "r²SCAN+rVV10": 163.0, "r²SCAN": 164.0, "PBEsol": 157.0, "LDA": 168.0, "HSE06": 164.0}, {"member": "n = 3 (Zn23Mg16Y6O48)", "r²SCAN+rVV10": 143.0, "r²SCAN": 143.0, "PBEsol": 137.0, "LDA": 149.0, "HSE06": 138.0}], "agreement": {"margin": 1.5, "all methods": {"on_each_member's_sign": {"agree": 4, "disagree": 0}, "on_each_pair's_order": {"agree": 5, "disagree": 0, "too_close_to_tell": 1}}, "r²SCAN against r²SCAN+rVV10": {"on_each_member's_sign": {"agree": 4, "disagree": 0}, "on_each_pair's_order": {"agree": 5, "disagree": 0, "too_close_to_tell": 1}, "mean_difference": 0.75, "mean_absolute_difference_as_percent_of_the_mean_size": 0.5, "mean_absolute_difference_in_changes_between_members_as_percent_of_their_mean_size": 4.3}, "PBEsol against r²SCAN+rVV10": {"on_each_member's_sign": {"agree": 4, "disagree": 0}, "on_each_pair's_order": {"agree": 5, "disagree": 0, "too_close_to_tell": 1}, "mean_difference": -6.0, "mean_absolute_difference_as_percent_of_the_mean_size": 3.6, "mean_absolute_difference_in_changes_between_members_as_percent_of_their_mean_size": 3.7}, "LDA against r²SCAN+rVV10": {"on_each_member's_sign": {"agree": 4, "disagree": 0}, "on_each_pair's_order": {"agree": 5, "disagree": 0, "too_close_to_tell": 1}, "mean_difference": 7.0, "mean_absolute_difference_as_percent_of_the_mean_size": 4.2, "mean_absolute_difference_in_changes_between_members_as_percent_of_their_mean_size": 8.6}, "HSE06 against r²SCAN+rVV10": {"on_each_member's_sign": {"agree": 4, "disagree": 0}, "on_each_pair's_order": {"agree": 5, "disagree": 0, "too_close_to_tell": 1}, "mean_difference": 0.0, "mean_absolute_difference_as_percent_of_the_mean_size": 1.5, "mean_absolute_difference_in_changes_between_members_as_percent_of_their_mean_size": 14.8}}}]}